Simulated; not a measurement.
{"formula": "La2PtAgGe4", "space_group": "Amm2", "property": "orbital make-up of the electronic states", "method": {"name": "r²SCAN, with Löwdin's projections of the states", "program": "our DFT code", "known_error": "In our tests on 61 crystals, our DFT code and VASP agreed within 0.05 eV on a centre and 1 point on a share nine times in ten, but another choice of orbitals often changes a share by 10 to 60% of itself, and typically moves a centre by 0.1 eV, or by 0.3 for an early metal's d and 0.7 for a metal's p."}, "notes": ["Our DFT code projects the states on free atoms' orbitals, made orthogonal by Löwdin's method, and our own script averages over energy, so counts and shares are approximate.", "A shell's centre is the mean energy of the middle 80% of its filled states, over all its element's atoms, and its marks are the means around their 10% and 90% points. Its count includes its share of the bonds, so a formally empty shell has one too.", "Energies are from the Fermi level, and states are counted down to −12 eV, or −17 for La 5d, Ge 4s and Ge 4p. A shell may have gaps between its marks, so its centre is a mean and needn't be a level. Weight in a distant band can pull a mark far out, and the centre too.", "Densities of states are of both spins, and are converged to about 5%, except beside narrow peaks and in dips. Those at the Fermi level are averaged over about 0.1 eV, so beside a steep edge they take in its tail.", "The rest of the states lies in shells that aren't named, such as most elements' outer s, or in no orbital, as between the atoms. Most metals' empty p shells aren't projected on, so their neighbours' counts and shares take in part of that weight.", "The d shell of La is wide enough to take in part of the neighbours' states, so its weight in the filled states and at the Fermi level can be too high.", "The f shell of La is empty in the free atom, so its count is mixed in from other states, and its weight in the filled states and at the Fermi level depends much on the projection.", "These states are calculated without spin–orbit coupling, which would split Pt 5d."], "structure": {"cell": {"a": 4.437, "b": 4.456, "c": 17.615}, "sites": [["La", "2a", 0, 0, 0], ["La", "2b", 0.5, 0, 0.2137], ["Pt", "2a", 0, 0, 0.7893], ["Ag", "2b", 0.5, 0, 0.4376], ["Ge", "2a", 0, 0, 0.3558], ["Ge", "2a", 0, 0, 0.649], ["Ge", "2b", 0.5, 0, 0.5794], ["Ge", "2b", 0.5, 0, 0.8569]], "relaxed_in": "r²SCAN", "starting_structure": "a calculated one from the Open Quantum Materials Database"}, "values": {"filled_shells": {"La 5d": {"electrons_per_atom": 2.1, "centre_eV": -2.59, "lower_mark_eV": -8.2, "upper_mark_eV": -0.5}, "La 4f": {"electrons_per_atom": 0.2, "centre_eV": -1.75, "lower_mark_eV": -5.8, "upper_mark_eV": -0.2}, "Pt 5d": {"electrons_per_atom": 8.9, "centre_eV": -4.14, "lower_mark_eV": -6.0, "upper_mark_eV": -2.1}, "Ag 4d": {"electrons_per_atom": 9.7, "centre_eV": -5.77, "lower_mark_eV": -6.6, "upper_mark_eV": -4.5}, "Ge 4s": {"electrons_per_atom": 1.4, "centre_eV": -8.8, "lower_mark_eV": -10.8, "upper_mark_eV": -2.9}, "Ge 4p": {"electrons_per_atom": 2.8, "centre_eV": -3.23, "lower_mark_eV": -7.1, "upper_mark_eV": -0.9}}, "states_at_the_fermi_level_per_eV_per_atom": 0.33, "mean_states_per_eV_per_atom_in_ranges_from_the_fermi_level": {"−1.5 to 0 eV": 0.47, "−0.3 to 0 eV": 0.3, "0 to 0.3 eV": 0.36, "0 to 1.5 eV": 0.41}, "shares_at_the_fermi_level_percent": {"Ge 4p": 39, "La 5d": 28, "Pt 5d": 9, "Ge 4s": 8, "La 4f": 7, "Ag 4d": 3, "the rest": 6}, "states_at_the_fermi_level_per_eV_per_atom_of_its_element": {"La 5d": 0.37, "La 4f": 0.096, "Pt 5d": 0.22, "Ag 4d": 0.07, "Ge 4s": 0.052, "Ge 4p": 0.26}}, "ground_state": {"method": "r²SCAN", "program": "our DFT code", "energy_above_hull_meV_per_atom": 37, "magnetic_order": "none"}, "notes_on_the_results": {"notes": ["Within 1.5 eV of the Fermi level the density of states, per eV and atom and averaged over about 0.1 eV, is highest (0.79) at the upper end of that range. Within 1.5 eV of the Fermi level it is lowest (0.24) at +0.45 eV."]}, "run_times": {"this_property": ["Our DFT code, r²SCAN single point with density of states (8 atoms, 8×8×8 k-mesh, 15×15×15 k-mesh for the density of states): 1.7 min on 16 vCPUs (Intel Xeon)."]}}